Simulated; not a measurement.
{"formula": "PbMgF6", "space_group": "R-3", "property": "elastic stiffness", "method": {"name": "r²SCAN, from the stresses under strains of about 1% with the atoms relaxed, at 0 K", "program": "dft", "known_error": "In our tests of r²SCAN on semiconductors and insulators without moments, the bulk modulus was typically 6% from the measured one (167 crystals), and the shear modulus 4%, mostly too high (57)."}, "notes": ["The constants are the independent ones, in Voigt's notation, with x along a and y in the plane of a and b.", "The first three moduli are a polycrystal's, as Hill's means of Reuss's and Voigt's bounds, and they give the sound speeds and the Debye temperature. The hydrostatic bulk modulus is a single crystal's, in the limit of zero pressure. The minimum conductivity is Cahill's estimate of what vibrations alone would carry in the same solid fully disordered, at high temperature, and isn't the crystal's.", "An elastically stable crystal can still have unstable vibrations.", "The values leave out spin–orbit coupling.", "The remaining notes are on the crystal's structure and ground state.", "The gap of a halide in r²SCAN is typically 25 to 35% too narrow, by our tests."], "caution": "Some of these results are doubtful; see the notes after them.", "values": {"bulk_modulus_GPa": 23.6, "shear_modulus_GPa": 26.2, "young_modulus_GPa": 57.4, "poisson_ratio": 0.1, "elastically_stable": true, "elastic_constants_GPa": {"C11": 48.7, "C12": -9.4, "C13": 23.5, "C33": 78.2, "C44": 44.1, "C14": -20.0, "C15": -3.6}, "density_g_per_cm3": 5.22, "hydrostatic_bulk_modulus_GPa": 19.4, "bulk_modulus_bounds_GPa": [19.4, 27.9], "shear_modulus_bounds_GPa": [19.7, 32.7], "universal_anisotropy_index": 3.7, "bulk_over_shear_modulus": 0.9, "young_moduli_along_x_y_z_GPa": [30.7, 30.7, 50.1], "linear_compressibilities_along_x_y_z_per_TPa": [27.8, 27.8, -3.91], "longitudinal_sound_speed_km_per_s": 3.35, "transverse_sound_speed_km_per_s": 2.24, "mean_sound_speed_km_per_s": 2.45, "debye_temperature_K": 304, "minimum_lattice_thermal_conductivity_W_per_m_K": 0.76}, "structure": {"cell": {"a": 5.185, "c": 14.162}, "sites": [["Pb", "3a", 0, 0, 0], ["Mg", "3b", 0, 0, 0.5], ["F", "18f", 0.0093, 0.3714, 0.2482]], "relaxed_in": "r²SCAN", "starting_structure": "a measured one from the Crystallography Open Database"}, "ground_state": {"method": "r²SCAN", "program": "dft", "energy_above_hull_meV_per_atom": 0, "magnetic_order": "none"}, "notes_on_the_results": {"notes": ["The crystal is so anisotropic that its polycrystal's moduli are only a rough guide.", "The remaining notes are on the crystal's structure and ground state.", "Learned potentials relaxed some other structures of this formula and put them higher, and DFT didn't calculate them, so one may still be lower."]}, "run_times": {"this_property": ["r²SCAN relaxation in a fixed cell for the elastic constants, 4 runs (8 atoms, 196 k-points, 4 steps): 10 to 13 s each on 16 vCPUs (AMD EPYC), summing to 45 s.", "r²SCAN relaxation in a fixed cell for the elastic constants (8 atoms, 196 k-points, 1 step): 7 s on 4 vCPUs (AMD EPYC).", "Together these used 12 vCPU-minutes."]}}